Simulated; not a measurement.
{"formula": "Zr2Ni", "space_group": "I4/mcm", "property": "relaxed structure and formation energy", "method": {"name": "r²SCAN", "program": "dft", "known_error": "On alloys and other crystals with few anions or none in our tests, it missed measured formation enthalpies by 0.05 eV per atom and volumes by 1.5% on average."}, "notes": ["A learned potential took the relaxation's first steps, and DFT finished it. No distortion of lower symmetry was looked for, except any that an order of spins or orbitals brings, so the crystal may be unstable against one.", "The hull is built from a list of measured and predicted phases of these elements, in the same method. Most of those were relaxed by a learned potential and then loosely by DFT, which in a few left the potential's cell as it was.", "In our tests the cohesive energies of 22 transition metals missed by 0.4 eV per atom on average, and a compound carries its elements' errors in proportion.", "The states at the Fermi level are averaged over about 0.1 eV.", "The formation energy is relative to ω-Zr (lower in r²SCAN than its usual form) and ferromagnetic fcc Ni."], "values": {"formation_energy_eV_per_atom": -0.305, "energy_above_hull_meV_per_atom": 0, "cohesive_energy_eV_per_atom": 5.65, "band_gap_eV": 0.0, "states_at_fermi_level_per_eV_per_atom": 0.94, "unenhanced_sommerfeld_coefficient_mJ_per_K2_per_mol_of_atoms": 2.23, "density_g_per_cm3": 7.29, "volume_Å3_per_atom": 18.31, "magnetic_order": "none", "dimensions_of_bonding": 3, "is_polar": false, "nearest_neighbours_Å": {"Ni–Ni": 2.62, "Zr–Ni": 2.75}, "neighbours": {"Zr": "4 Ni at 2.75 Å and 11 Zr at 3.01 to 3.42 Å", "Ni": "2 Ni at 2.62 Å and 8 Zr at 2.75 Å"}, "lowest_mixture_of_other_formulas": [{"formula": "ZrNi", "space_group": "Cmcm", "share_of_atoms": 0.667, "formation_energy_eV_per_atom": -0.456, "structure_is_from": "the Materials Project"}, {"formula": "Zr", "share_of_atoms": 0.333}], "energy_above_that_mixture_meV_per_atom": -1}, "measured": ["Measured at an unlisted temperature: a = 6.487 Å and c = 5.266 Å (Zeitschrift für Physikalische Chemie (Frankfurt Am Main) 163, 219, 1989; COD 1539772). The relaxed volume is 0.9% smaller. In the measured cell, the relaxed fractional coordinates put every atom within 0.01 Å of its measured place.", "The measured enthalpy of formation is −0.323 eV per atom, by direct synthesis calorimetry, taken here to be of the form with space group I4/mcm (Guo and Kleppa, Journal of Alloys and Compounds, 1998).", "Another published value of the enthalpy of formation is −0.386 eV per atom, taken here to be of the form with space group I4/mcm (quoted by Du et al., Intermetallics, 2014).", "The measured Debye temperature is 221 K, from the low-temperature heat capacity (Fisk et al., Solid State Communications, 1974).", "The measured melting point is 1383 K, by solidus and liquidus determinations (Kirkpartick and Larsen, Transactions of the American Society for Metals, 1961).", "The measured superconducting critical temperature is 1.6 K (quoted by Watanabe et al., arXiv:2406.18291, 2024).", "The measured Sommerfeld coefficient is 18 mJ/K² per mole of formula units, at a low temperature, by calorimetry (Fisk et al., Solid State Communications, 1974).", "A measured enthalpy of formation is usually for about 298 K, and from the elements in their standard states. It includes zero-point motion and the heat that the compound and its elements take up from 0 K, which a calculated formation energy leaves out.", "Measured: Sommerfeld coefficient 4.85 mJ/(K²·mol of atoms) (CuAl2 type).", "Measured: band gap 0 eV (a metal, no gap).", "Measured: density 7.234 g/cm³ (single crystal, 293 K).", "Measured: formation enthalpy -93.5 kJ/mol (by direct synthesis calorimetry).", "Measured: formation enthalpy -112 kJ/mol (powder, calorimetry).", "Measured: volume 18.32 Å³/atom (diffraction).", "Measured: volume 18.47 Å³/atom (diffraction)."], "structure": {"cell": {"a": 6.472, "c": 5.245}, "sites": [["Zr", "8h", 0.1644, 0.6644, 0], ["Ni", "4a", 0, 0, 0.25]], "relaxed_in": "r²SCAN", "before_relaxation": {"source": "a measured one from the Crystallography Open Database", "space_group": "I4/mcm", "cell": {"a": 6.487, "c": 5.266}, "sites": [["Zr", "8h", 0.1641, 0.6641, 0], ["Ni", "4a", 0, 0, 0.25]]}}, "notes_on_the_results": {"notes": ["Learned potentials relaxed some other structures of this formula and put them higher, and DFT didn't calculate them. The nearest are in space groups I4/mmm and Fd-3m, and are estimated to lie about 70 and 85 meV per atom higher.", "The relaxed crystal is itself among the listed phases, one from the Materials Project, and the Materials Project or the COD lists a sample in its space group.", "No lower state came from starting with parallel or opposed spins."]}, "run_times": {"relaxation_and_ground_state": ["r²SCAN single point, 17 runs: from 6 s (6 atoms, 320 k-points, light settings) to 3.2 min (6 atoms, 7×7×7 k-mesh, spin-polarised, light settings) on 4 vCPUs, summing to 23 min.", "r²SCAN relaxation (6 atoms, 7×7×7 k-mesh, 6 steps): 63 s on 4 vCPUs (Intel Xeon).", "r²SCAN single point with band energies (6 atoms, 8×8×8 k-mesh, bands at 216 k-points): 27 s on 4 vCPUs (AMD EPYC).", "Together these used 98 vCPU-minutes."]}}